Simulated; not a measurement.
{"formula": "Y6Fe2Sn", "space_group": "Immm", "property": "plasma frequency and Fermi velocity", "method": {"name": "r²SCAN", "program": "The DFT code and BoltzTraP2 26.3.1", "known_error": "In our tests on 28 metals, its plasma frequencies missed the measured ones by 13% in the median and were mostly too high, most of all in the magnets Fe and FeSn, at 1.7 and 2.6 times the measured."}, "notes": ["BoltzTraP2 interpolated the bands from 591 irreducible k-points. The sums over the Fermi surface are at 300 K, without spin–orbit coupling. The plasma frequency is Drude's, unscreened. All electrons are taken to have one mean free path λ, which isn't calculated. Correlations that make electrons heavier are left out.", "These are the figures of the magnetic order that is given, and can change much with that order.", "The remaining notes are on the crystal's structure and ground state.", "r²SCAN puts the magnetic metals Cr, Fe and Co too low in energy beside many of their compounds, so one that has been made can seem unstable, most of all where that element is among its competing phases.", "r²SCAN can give a metal moments that are too large, or that the real one lacks, and can choose the wrong order."], "caution": "The crystal's structure or ground state is in some doubt; see the notes after the results.", "values": {"plasma_frequency_eV": 1.47, "rms_fermi_velocity_1e5_m_per_s": 1.7, "resistivity_times_mean_free_path_1e-16_ohm_m2": 42.5, "lowest_plasma_frequency_eV": 1.17, "highest_plasma_frequency_eV": 1.62, "resistivity_times_mean_free_path_along_best_axis_1e-16_ohm_m2": 34.9, "resistivity_times_mean_free_path_along_worst_axis_1e-16_ohm_m2": 63.1, "spin_polarisation_of_current_percent": 17}, "structure": {"cell": {"a": 9.665, "b": 9.734, "c": 10.13}, "sites": [["Y", "8l", 0, 0.2879, 0.2323], ["Y", "8m", 0.2019, 0, 0.1852], ["Y", "8n", 0.2836, 0.3143, 0], ["Fe", "4g", 0, 0.1159, 0], ["Fe", "4i", 0, 0, 0.3915], ["Sn", "2b", 0, 0.5, 0.5], ["Sn", "2d", 0.5, 0, 0.5]], "relaxed_in": "r²SCAN", "starting_structure": "a calculated one from the Alexandria database"}, "ground_state": {"method": "r²SCAN", "program": "dft", "energy_above_hull_meV_per_atom": 70, "magnetic_order": "ferromagnetic", "kind_of_order_is_decided_in_this_method": false}, "notes_on_the_results": {"notes": ["The plasma frequency is 1.62 eV along c, 1.58 along a and 1.17 along b, with a root mean square of 1.47.", "The resistivity times λ is 34.9 × 10⁻¹⁶ Ω m² along c, 38.2 along a and 63.1 along b, with a harmonic mean of 42.5.", "The mean plasma frequency is 1.12 eV for the majority spin and 0.95 eV for the minority spin, which add in squares. In these sums the two spins have 0.34 and 0.42 states per eV and atom, with root-mean-square velocities of 1.93 and 1.48 × 10⁵ m/s. With one relaxation time, the current's spin polarisation is 17%, in favour of the majority spin.", "The remaining notes are on the crystal's structure and ground state.", "The crystal's relaxation moved far from the starting structure.", "The magnetic order is undecided, since the lowest states are too close to rank with confidence."]}, "run_times": {"this_property": ["r²SCAN single point with band energies, 8 runs (18 atoms, 192 k-points, spin-polarised): from 43 s (bands at 38 k-points) to 3.6 min (bands at 216 k-points) on 16 vCPUs, summing to 16 min.", "BoltzTraP2, band interpolation and Boltzmann transport, 4 runs (18 atoms, 18 bands): from 3 s (38 irreducible k-points) to 5 s (591 irreducible k-points) on 4 vCPUs (Intel Xeon), summing to 14 s.", "Together these used 4.4 vCPU-hours."]}}